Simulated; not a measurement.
{"formula": "Ba2PmMoO6", "space_group": "C2/m", "property": "effective masses", "method": {"name": "r²SCAN+U without spin–orbit coupling or phonons, as the bare bands' conductivity masses, averaged over each edge's carriers at 300 K", "program": "Our DFT code and BoltzTraP2 26.3.1"}, "notes": ["A carrier's mass is the harmonic mean over directions.", "The distance to the next band is the least at one k-point, among the states within 0.1 eV of the edge.", "Real 4f levels, which are left out, can lie within the gap, and then take the place of a band edge.", "The moments are held in their order, which a real crystal may have lost at 300 K. Another order, even of nearly the same energy, can halve or double a heavy mass.", "Values are capped at 50 mₑ. A heavier mass is only rough, and the interpolation's noise can make it far too light.", "These masses can depend strongly on the U, and with the same U two codes differed by a quarter in one of our tests. Real carriers in such a crystal may hop as small polarons, which are left out.", "The remaining notes are on the crystal's structure and ground state.", "Pm is calculated as trivalent, with its 4f electrons held in the core, so their moment and levels are left out. Its PAW file is pslibrary's, regenerated with an added f projector that was set by agreement with VASP.", "The gap in r²SCAN+U may be too narrow, but a U on Mo or W can also open a gap in a crystal that is really a metal.", "r²SCAN+U can choose the wrong magnetic order, or give one to a crystal that really has none.", "A U can give moments to a compound with one d electron that really has none, as it does the metal SrVO₃, and VO₂, whose ions really pair."], "caution": "Some of these results are doubtful; see the notes after them.", "structure": {"cell": {"a": 8.384, "b": 8.661, "c": 5.978, "beta": 134.43}, "sites": [["Ba", "4g", 0, 0.2521, 0], ["Pm", "2c", 0, 0, 0.5], ["Mo", "2d", 0, 0.5, 0.5], ["O", "4h", 0, 0.2666, 0.5], ["O", "4i", 0.235, 0, 0.419], ["O", "4i", 0.3084, 0, 0.0346]], "relaxed_in": "r²SCAN+U (U = 2.7 eV on Mo)", "starting_structure": "a calculated one, made by putting other elements into a structure from the Materials Project or the Crystallography Open Database and relaxing it with the learned potential PET-OMat"}, "values": {"electron_mass_mₑ": 1.0, "electron_masses_by_direction_mₑ": {"along b": 0.69, "along a": 0.69, "normal to the ab plane": "over 50"}, "electron_density_of_states_mass_mₑ": 1.8, "effective_density_of_conduction_states_at_300_K_per_cm3": 6.3e+19, "distance_to_the_next_conduction_band_of_its_spin_eV": 0.18, "hole_mass_mₑ": 4.9, "hole_masses_by_direction_mₑ": {"normal to the ab plane": 3.4, "along b": 3.5, "along a": 37}, "hole_density_of_states_mass_mₑ": 9.9, "effective_density_of_valence_states_at_300_K_per_cm3": 7.9e+20, "distance_to_the_next_valence_band_of_its_spin_eV": 1.66}, "ground_state": {"method": "r²SCAN+U", "program": "our DFT code", "energy_above_hull_meV_per_atom": 0, "magnetic_order_without_4f_moments": "antiferromagnetic"}, "notes_on_the_results": {"notes": ["Electrons: 0.69 mₑ along b, 0.69 along a and 53 normal to the ab plane, with a harmonic mean of 1.03. Their density-of-states mass, with all bands and valleys, is 1.85 mₑ. At the edge's own wavevector, the next band of its spin lies 0.29 eV higher. Among the states within 0.1 eV of the edge, that vertical distance falls to about 0.18 eV.", "The magnetic cell is twice as large as the crystal's primitive cell. That folds the bands, so the next band can be the same one, brought from another wavevector."], "on_the_method": {"known_error": "We have no test on magnets or on bands as narrow as its holes', whose masses depend strongly on the functional and the U, and whose real carriers often hop as small polarons."}}, "run_times": {"this_property": ["Our DFT code, r²SCAN+U single point with band energies, 5 runs (20 atoms, 144 k-points, spin-polarised): from 61 s (bands at 57 k-points) to 1.7 min (bands at 254 k-points) on 16 vCPUs (Intel Xeon), summing to 6.6 min.", "BoltzTraP2, band interpolation and Boltzmann transport (20 atoms, 8 bands, 568 irreducible k-points): 4 s on 4 vCPUs (AMD EPYC).", "Together these used 1.8 vCPU-hours."]}}